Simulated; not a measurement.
{"formula": "Dy4Sb3", "space_group": "I-43d", "property": "orbital make-up of the electronic states", "method": {"name": "r²SCAN+rVV10, with Löwdin's projections of the states", "program": "our DFT code", "known_error": "In our tests on 61 crystals, our DFT code and VASP agreed within 0.05 eV on a centre and 1 point on a share nine times in ten, but another choice of orbitals often changes a share by 10 to 60% of itself, and typically moves a centre by 0.1 eV, or by 0.3 for an early metal's d and 0.7 for a metal's p."}, "notes": ["Our DFT code projects the states on free atoms' orbitals, made orthogonal by Löwdin's method, and our own script averages over energy, so counts and shares are approximate.", "A shell's centre is the mean energy of the middle 80% of its filled states, over all its element's atoms, and its marks are the means around their 10% and 90% points. Its count includes its share of the bonds, so a formally empty shell has one too.", "Energies are from the Fermi level, and states are counted down to −17 eV. A shell may have gaps between its marks, so its centre is a mean and needn't be a level. Weight in a distant band can pull a mark far out, and the centre too.", "Densities of states are of both spins, and are converged to about 5%, except beside narrow peaks and in dips. Those at the Fermi level are averaged over about 0.1 eV, so beside a steep edge they take in its tail.", "The rest of the states lies in shells that aren't named, such as most elements' outer s, or in no orbital, as between the atoms. Most metals' empty p shells aren't projected on, so their neighbours' counts and shares take in part of that weight.", "The d shell of Dy is wide enough to take in part of the neighbours' states, so its weight in the filled states and at the Fermi level can be too high.", "These states are calculated without spin–orbit coupling, which would split Sb 5p.", "The remaining notes are on the crystal's structure and ground state.", "Dy is calculated as trivalent, with its 4f electrons held in the core, so their moment and levels are left out. Its PAW file is pslibrary's, regenerated with an added f projector that was set by agreement with VASP.", "The ground state's values with spin–orbit coupling are our DFT code's without it, plus the changes that VASP finds in r²SCAN, since our DFT code can't add it with our PAW files that hold 4f electrons in the core."], "structure": {"cell": {"a": 9.115}, "sites": [["Dy", "16c", 0.0721, 0.0721, 0.0721], ["Sb", "12a", 0.375, 0, 0.25]], "relaxed_in": "r²SCAN+rVV10", "starting_structure": "a calculated one from the Materials Project"}, "values": {"filled_shells": {"Dy 5d": {"electrons_per_atom": 2.2, "centre_eV": -2.41, "lower_mark_eV": null, "upper_mark_eV": -0.2}, "Sb 5s": {"electrons_per_atom": 1.5, "centre_eV": -9.9, "lower_mark_eV": -10.5, "upper_mark_eV": -8.8}, "Sb 5p": {"electrons_per_atom": 3.7, "centre_eV": -3.13, "lower_mark_eV": -4.7, "upper_mark_eV": -2.0}}, "states_at_the_fermi_level_per_eV_per_atom": 0.91, "mean_states_per_eV_per_atom_in_ranges_from_the_fermi_level": {"−1.5 to 0 eV": 0.3, "−0.3 to 0 eV": 0.99, "0 to 0.3 eV": 0.92, "0 to 1.5 eV": 0.7}, "shares_at_the_fermi_level_percent": {"Dy 5d": 84, "Sb 5p": 7, "the rest": 9}, "states_at_the_fermi_level_per_eV_per_atom_of_its_element": {"Dy 5d": 1.34, "Sb 5s": 0.009, "Sb 5p": 0.15}}, "ground_state": {"method": "r²SCAN+rVV10", "program": "our DFT code", "energy_above_hull_meV_per_atom": 36, "magnetic_order_without_4f_moments": "none"}, "notes_on_the_results": {"notes": ["Part of Dy 5d lies far down, among the s bands, which pull its lower mark down to −7.4 eV, so that isn't given as a value.", "Within 1.5 eV of the Fermi level the density of states, per eV and atom and averaged over about 0.1 eV, is highest (1.16) at −0.25 eV. It stays above half of that from −0.42 to +0.38 eV. Unaveraged, it is under 0.002, as in a gap or a very light band, from about −0.88 to −0.53 eV."]}, "run_times": {"this_property": ["Our DFT code, r²SCAN+rVV10 single point with density of states (14 atoms, 6×6×6 k-mesh, 10×10×10 k-mesh for the density of states): 37 s on 16 vCPUs (AMD EPYC)."]}}